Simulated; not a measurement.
{"formula": "Pd2RuO6", "space_group": "P4_2/mnm", "property": "plasma frequency and Fermi velocity", "method": {"name": "r²SCAN", "program": "The DFT code and BoltzTraP2 26.3.1", "known_error": "In our tests on 28 metals, its plasma frequencies missed the measured ones by 13% in the median and were mostly too high, most of all in the magnets Fe and FeSn, at 1.7 and 2.6 times the measured."}, "notes": ["BoltzTraP2 interpolated the bands from 264 irreducible k-points. The sums over the Fermi surface are at 300 K, without spin–orbit coupling. The plasma frequency is Drude's, unscreened. All electrons are taken to have one mean free path λ, which isn't calculated. Correlations that make electrons heavier are left out.", "These are the figures of the magnetic order that is given, and can change much with that order.", "The remaining notes are on the crystal's structure and ground state.", "Without a U, r²SCAN can turn an insulating oxide or halide with moments into a metal.", "r²SCAN can give a metal moments that are too large, or that the real one lacks, and can choose the wrong order."], "caution": "The crystal's structure or ground state is in some doubt; see the notes after the results.", "values": {"plasma_frequency_eV": 1.58, "rms_fermi_velocity_1e5_m_per_s": 1.54, "resistivity_times_mean_free_path_1e-16_ohm_m2": 35.8, "lowest_plasma_frequency_eV": 1.49, "highest_plasma_frequency_eV": 1.63, "resistivity_times_mean_free_path_along_best_axis_1e-16_ohm_m2": 34.7, "resistivity_times_mean_free_path_along_worst_axis_1e-16_ohm_m2": 38.2, "spin_polarisation_of_current_percent": 61}, "structure": {"cell": {"a": 4.542, "c": 9.316}, "sites": [["Pd", "4e", 0, 0, 0.333], ["Ru", "2a", 0, 0, 0], ["O", "4f", 0.3022, 0.3022, 0], ["O", "8j", 0.3097, 0.3097, 0.3361]], "relaxed_in": "r²SCAN", "starting_structure": "a calculated one from the Alexandria database"}, "ground_state": {"method": "r²SCAN", "program": "dft", "energy_above_hull_meV_per_atom": 7, "magnetic_order": "ferromagnetic", "kind_of_order_is_decided_in_this_method": false}, "notes_on_the_results": {"notes": ["The plasma frequency is 1.63 eV in the ab plane and 1.49 along c, with a root mean square of 1.58.", "The resistivity times λ is 34.7 × 10⁻¹⁶ Ω m² in the ab plane and 38.2 along c, with a harmonic mean of 35.8.", "The mean plasma frequency is 1.42 eV for the majority spin and 0.70 eV for the minority spin, which add in squares. In these sums the two spins have 0.38 and 0.06 states per eV and atom, with root-mean-square velocities of 1.48 and 1.89 × 10⁵ m/s. With one relaxation time, the current's spin polarisation is 61%, in favour of the majority spin.", "The remaining notes are on the crystal's structure and ground state.", "The magnetic order is undecided, since the lowest states are too close to rank with confidence.", "The ground state leaves out spin–orbit coupling, which is strong on Ru, and can change or remove the moments, and with them the order and any gap."]}, "run_times": {"this_property": ["r²SCAN single point with band energies, 5 runs (18 atoms, 486 k-points, spin-polarised): from 15 s (bands at 50 k-points) to 60 s (bands at 320 k-points) on 16 vCPUs, summing to 3.2 min.", "BoltzTraP2, band interpolation and Boltzmann transport, 3 runs (18 atoms): from 4 s (12 bands, 50 irreducible k-points) to 4 s (13 bands, 264 irreducible k-points) on 4 vCPUs (Intel Xeon), summing to 12 s.", "Together these used 51 vCPU-minutes."]}}